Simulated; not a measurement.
{"formula": "NpAm(PO4)2", "space_group": "P-1", "property": "magnetic ground state among collinear orders", "method": {"name": "r²SCAN", "program": "dft", "known_error": "On compounds of Ce, Yb and the actinides in our tests, it told rightly whether a magnet has a net moment or is an antiferromagnet in 29 of 41, and gave moments to 30 of 43 that have no magnetic order."}, "notes": ["The moments are spins alone, and a site's is that within a sphere whose radius is about 0.4 of its atom's shortest bond.", "The values with spin–orbit coupling rest on a further run, with no atom moved and the spins started along c. All the others leave it out. A small change in an actinide's spin doesn't show that the coupling matters little.", "The polarisation is averaged over about 0.1 eV.", "Rough estimates, from structures that learned potentials relaxed, put some other structures of this formula higher, and DFT didn't calculate them.", "Nearly all the compounds of Am from which the hull is built are copies of like elements' compounds, so a missing competing phase is likelier than usual.", "A partly filled 5f shell has several states in r²SCAN, and a calculation can end in one that is up to 0.1 eV per atom above the lowest, with another gap and another ranking of the magnetic orders. In our tests against measurement, r²SCAN bound trivalent americium too weakly, by about 0.8 eV for each Am atom, and tetravalent by 0.4. So it can make americium divalent where it really isn't.", "The moments on neptunium and americium are the spins alone, without the orbital moment, which opposes the spin and is usually as large or larger. The real moments on neptunium and americium, and their order, may be quite different, or they may vanish.", "r²SCAN can give a metal moments that are too large, or that the real one lacks, and can choose the wrong order."], "caution": "Some of these results are doubtful; see the notes after them.", "values": {"magnetic_order": "ferromagnetic", "kind_of_order_is_decided_in_this_method": false, "net_moment_μB_per_formula_unit": 10.0, "magnetisation_T": 0.79, "site_moments_μB": {"Np": 3.4, "Am": 5.67}, "spin_polarisation_at_fermi_level_percent": 100, "whole_band_gap_of_the_insulating_spin_eV": 5.53, "with_spin_orbit": {"sizes_of_spin_moments_μB": {"Np": 3.26, "Am": 5.49}, "net_spin_moment_μB_per_formula_unit": 9.71}, "without_it_on_the_same_k_points": {"sizes_of_spin_moments_μB": {"Np": 3.4, "Am": 5.67}, "net_spin_moment_μB_per_formula_unit": 10.0}, "list_of_orders": [{"order": "spins opposed in all of the Am–Np pairs at 4.05 Å, none at 4.11 Å, all of the Am–Am pairs at 4.13 Å, none of the Np–Np pairs at 4.20 Å and none of the Am–Np pairs at 5.28 Å", "energy_meV_per_magnetic_atom": -0.1}, {"order": "spins opposed in none of the Am–Np pairs at 4.05 Å, none at 4.11 Å, all of the Am–Am pairs at 4.13 Å, all of the Np–Np pairs at 4.20 Å and all of the Am–Np pairs at 5.28 Å", "energy_meV_per_magnetic_atom": -0.1}, {"order": "parallel spins", "energy_meV_per_magnetic_atom": 0}, {"order": "Am opposed to Np (spins opposed in all of the Am–Np pairs at 4.05 Å, all at 4.11 Å, none of the Am–Am pairs at 4.13 Å, none of the Np–Np pairs at 4.20 Å and all of the Am–Np pairs at 5.28 Å)", "energy_meV_per_magnetic_atom": 8.8}]}, "structure": {"cell": {"a": 6.437, "b": 6.76, "c": 7.011, "alpha": 89.82, "beta": 89.8, "gamma": 76.46}, "sites": [["Np", "2i", 0.1021, 0.2197, 0.3355], ["Am", "2i", 0.4051, 0.2811, 0.8391], ["P", "2i", 0.1123, 0.6952, 0.1664], ["P", "2i", 0.3865, 0.8035, 0.6616], ["O", "2i", -0.0011, 0.3811, 0.6615], ["O", "2i", 0.0581, 0.2519, 0.9909], ["O", "2i", 0.1936, 0.9732, 0.6006], ["O", "2i", 0.2089, 0.8763, 0.2132], ["O", "2i", 0.2834, 0.6288, 0.7176], ["O", "2i", 0.306, 0.525, 0.1099], ["O", "2i", 0.4414, 0.2575, 0.4937], ["O", "2i", 0.502, 0.8831, 0.8285]], "relaxed_in": "r²SCAN", "starting_structure": "a guess, made by putting other elements into another crystal's structure, with its cell estimated from like compounds, by learned potentials and a fit to DFT's volumes"}, "ground_state": {"method": "r²SCAN", "program": "dft", "energy_above_hull_meV_per_atom": 0}, "notes_on_the_results": {"notes": ["By their coarse meshes of k-points, the list's energies can be several meV off.", "The magnetic order is undecided, since the lowest states are too close to rank with confidence. One of them has opposed spins and no net moment, and the values are for another.", "This is the lowest state found from 34 collinear starts. The list's distances and energies, per Np or Am atom, are from rougher runs with fewer k-points, on the structure relaxed from parallel spins. With the full k-points, and relaxed only where that promised a gain, the best other state lies 1.2 meV per Np or Am atom higher. The list leaves out further states, from +1.1 up.", "The ground state's Fermi level lies about 0.1 eV below a gap of about 1.7 eV, with 2 holes between them for every 24 atoms. It is a half-metal, with its gap in the minority spin. r²SCAN puts the filled 5f levels of neptunium and americium too high and the empty ones too low, which can close a gap, and then makes its magnetic order and spin polarisation unreliable. Such salts are usually insulators, so the real crystal may well have a gap."]}}